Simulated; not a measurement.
{"formula": "FeSiO3", "space_group": "Pbca", "property": "the elastic constants, and the bulk, shear and Young's moduli, in a hybrid", "method": {"name": "small strains in a hybrid, starting from the crystal as relaxed in B3LYP", "program": "dft", "run_in": "B3LYP", "as_run": ["The DFT code strained the relaxed crystal in B3LYP. Its stresses aren't corrected for its coarse k-mesh, since we make no such correction for a magnetic insulator."], "in_general": "The crystal is strained slightly along each independent direction, in the hybrid that relaxed it and its own magnetic order. Each cell's atoms are relaxed on a coarse k-mesh, and r²SCAN's change of stress on a fine one corrects for that, except in a magnetic or correlated insulator, or where a strain nearly closes r²SCAN's gap. The moduli are Hill's means at 0 K. The DFT code relaxes the crystal and each strained cell's atoms, and gives the stresses. Our own scripts combine them and fit the constants."}, "notes": ["The DFT code strained the relaxed crystal in B3LYP. Its stresses aren't corrected for its coarse k-mesh, since we make no such correction for a magnetic insulator."], "caution": "Some of these results are doubtful; see the notes after them.", "values": {"bulk_modulus_in_GPa": null, "shear_modulus_in_GPa": null, "Young's_modulus_in_GPa": null}, "structure": {"cell": {"a": 5.367, "b": 18.568, "c": 9.3}, "sites": [["Fe", "8c", 0.0987, 0.1252, 0.1492], ["Fe", "8c", 0.0973, 0.1242, 0.499], ["Si", "8c", 0.0765, 0.7248, 0.6643], ["Si", "8c", 0.2333, 0.0247, 0.8328], ["O", "8c", 0.073, 0.6878, 0.1612], ["O", "8c", 0.0942, 0.6839, 0.5108], ["O", "8c", 0.044, 0.55, 0.7217], ["O", "8c", 0.1685, 0.1977, 0.7465], ["O", "8c", 0.2065, 0.5656, 0.9822], ["O", "8c", 0.2355, 0.5632, 0.3334]], "relaxed_in": "B3LYP", "starting_structure": "a measured one from the Crystallography Open Database"}, "notes_on_the_results": {"notes": ["Stiffness: a strain of about 1% moves atoms by up to 0.17 Å, too far for the stresses to be taken as linear in it, so there are no reliable elastic constants. The crystal is very soft along that motion, or unstable. Atoms of the site O4 move furthest, one of them roughly along [10−1], under the strain ε₃ = +1%, ε₆ = −1.5% (x along a and y in the plane of a and b).", "A linear fit to the stresses all the same gives, in GPa, C₁₁ = 144, C₁₂ = 39.2, C₁₃ = 27.5, C₂₂ = 148, C₂₃ = 61.6, C₃₃ = 101, C₄₄ = 40.1, C₅₅ = 56.9, C₆₆ = 49.1 (atoms relaxed under strains of about 1%, x along a and y in the plane of a and b). Hill's mean of those gives a bulk modulus of 70.6 GPa and a shear modulus of 45.3 GPa. These numbers may be far off, and don't count as results."]}, "run_times": {"this_calculation": ["B3LYP relaxation in a fixed cell for the elastic constants, 7 runs (80 atoms, 4 k-points, spin-polarised): from 3.2 min (6 steps) to 18 min (10 steps) on 32 vCPUs, summing to 57 min."]}}